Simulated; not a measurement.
{"formula": "Ba4As2O", "space_group": "I4/mmm", "property": "Bader charges", "method": {"name": "r²SCAN+rVV10, with Bader's analysis of the density", "program": "our DFT code", "known_error": "In our tests on over 100 crystals, our DFT code's and VASP's mean charges of an element differed by 0.01 e in the median, and by about 0.3 e at most, in perchlorates, where our DFT code's match a calculation with all the electrons."}, "notes": ["A Bader charge is not an oxidation state: in a salt it's usually smaller, and in an alloy it also counts how the atoms share the space.", "Our own script averages the atoms' charges, and gives any maximum of the density on a bond between two like atoms of a non-metal or metalloid to those atoms."], "caution": "The crystal's structure or ground state is in some doubt; see the notes after the results.", "structure": {"cell": {"a": 5.134, "c": 17.242}, "sites": [["Ba", "4c", 0, 0.5, 0], ["Ba", "4e", 0, 0, 0.175], ["As", "4e", 0, 0, 0.364], ["O", "2a", 0, 0, 0]], "relaxed_in": "r²SCAN+rVV10", "starting_structure": "a calculated one from the Materials Project"}, "values": {"mean_charges_e": {"Ba": 1.33, "As": -1.92, "O": -1.48}, "mean_basin_volumes_Å3": {"Ba": 28.6, "As": 48.5, "O": 15.7}}, "ground_state": {"method": "r²SCAN+rVV10", "program": "our DFT code", "energy_above_hull_meV_per_atom": 0, "magnetic_order": "none"}, "notes_on_the_results": {"notes": ["The remaining notes are on the crystal's structure and ground state.", "At its size, the gap in r²SCAN+rVV10 is typically 20 to 40% too narrow, by our tests, and can be under half the real one."]}, "run_times": {"this_property": ["Our DFT code, r²SCAN+rVV10 single point with Bader charges (7 atoms, 200 k-points): 8 s on 4 vCPUs (AMD EPYC)."]}}